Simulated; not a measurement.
{"formula": "Li4Fe3Sn2V3O16", "space_group": "P1", "property": "relaxed structure and formation energy", "method": {"name": "r²SCAN+U (U = 2.5 eV on Fe and 1 eV on V)", "program": "dft", "known_error": "On oxides and halides with a U in our tests, it missed measured formation enthalpies by 0.03 eV per atom and volumes by 1% on average. Its competing phases and elements may have used any of our builds. Put on one zero, their energies agreed within 0.13 meV per atom in nine of ten, but about one magnetic run in fifty ended in another state."}, "notes": ["A learned potential took the relaxation's first steps, and DFT finished it. No distortion of lower symmetry was looked for, except any that an order of spins or orbitals brings, so the crystal may be unstable against one.", "The values with spin–orbit coupling rest on a further run, with no atom moved and the spins started along c. All the others leave it out.", "The hull is built from a list of measured and predicted phases of these elements, in the same method. Most of those were relaxed by a learned potential and then loosely by DFT, which in a few left the potential's cell as it was.", "The energies of the metals with a U, and of O₂, F₂ and Cl₂, each have a shift that is fitted to measured formation enthalpies.", "A label such as Li1 counts that element's sites, in the structure's order.", "Its gap is called direct or indirect in the zone of the magnetic cell, which is twice as large as the crystal's primitive cell and folds its bands.", "In our tests on oxides, the gap in r²SCAN with a U missed measured ones by 0.5 eV on average, and was about as often too wide as too narrow.", "r²SCAN+U can choose the wrong magnetic order, or give one to a crystal that really has none."], "caution": "Some of these results are doubtful; see the notes after them.", "structure": {"cell": {"a": 5.894, "b": 5.924, "c": 9.663, "alpha": 89.82, "beta": 90.11, "gamma": 119.8}, "sites": [["Li", "1a", 0, 0, 0], ["Li", "1a", 0.0016, 0.0016, 0.5016], ["Li", "1a", 0.3201, 0.6678, 0.0992], ["Li", "1a", 0.6527, 0.332, 0.5996], ["Fe", "1a", 0.6536, 0.8262, 0.7822], ["Fe", "1a", 0.8275, 0.1712, 0.2823], ["Fe", "1a", 0.8279, 0.6641, 0.2811], ["Sn", "1a", 0.3305, 0.6666, 0.5022], ["Sn", "1a", 0.6642, 0.3359, 0.0027], ["V", "1a", 0.1658, 0.3418, 0.784], ["V", "1a", 0.1647, 0.8276, 0.7733], ["V", "1a", 0.3389, 0.1732, 0.2745], ["O", "1a", 0.0025, 0.9904, 0.6883], ["O", "1a", 0.0128, 0.0107, 0.1868], ["O", "1a", 0.0263, 0.523, 0.6561], ["O", "1a", 0.1563, 0.3229, 0.3967], ["O", "1a", 0.1578, 0.8384, 0.3941], ["O", "1a", 0.3206, 0.169, 0.8913], ["O", "1a", 0.3152, 0.6896, 0.89], ["O", "1a", 0.4679, 0.9643, 0.6539], ["O", "1a", 0.4727, 0.5164, 0.6564], ["O", "1a", 0.5005, 0.4752, 0.1547], ["O", "1a", 0.5028, 0.0357, 0.1543], ["O", "1a", 0.6305, 0.3196, 0.3877], ["O", "1a", 0.6747, 0.8401, 0.3955], ["O", "1a", 0.8343, 0.6798, 0.8979], ["O", "1a", 0.8385, 0.1671, 0.8936], ["O", "1a", 0.9556, 0.4811, 0.1572]], "relaxed_in": "r²SCAN+U (U = 2.5 eV on Fe and 1 eV on V)", "before_relaxation": {"source": "a calculated one from the Materials Project", "space_group": "P1", "cell": {"a": 5.987, "b": 5.992, "c": 9.803, "alpha": 90.07, "beta": 90.16, "gamma": 119.82}, "sites": [["Li", "1a", 0, 0, 0], ["Li", "1a", 0.0015, 0.0009, 0.5011], ["Li", "1a", 0.3189, 0.6612, 0.1007], ["Li", "1a", 0.6529, 0.3289, 0.5984], ["Fe", "1a", 0.6629, 0.8301, 0.7798], ["Fe", "1a", 0.8264, 0.1684, 0.2813], ["Fe", "1a", 0.8271, 0.6602, 0.2813], ["Sn", "1a", 0.3305, 0.6659, 0.5022], ["Sn", "1a", 0.6599, 0.3297, 0.0025], ["V", "1a", 0.1656, 0.3407, 0.7806], ["V", "1a", 0.1677, 0.8224, 0.777], ["V", "1a", 0.3371, 0.1689, 0.2743], ["O", "1a", 0.0057, 0.9921, 0.6883], ["O", "1a", 0.0097, 0.0056, 0.1874], ["O", "1a", 0.0256, 0.5245, 0.6527], ["O", "1a", 0.1572, 0.3214, 0.3945], ["O", "1a", 0.1584, 0.8383, 0.3933], ["O", "1a", 0.3181, 0.1553, 0.8951], ["O", "1a", 0.3205, 0.6769, 0.8881], ["O", "1a", 0.4708, 0.9622, 0.6569], ["O", "1a", 0.4733, 0.5145, 0.6566], ["O", "1a", 0.5024, 0.4731, 0.1551], ["O", "1a", 0.5037, 0.0313, 0.1557], ["O", "1a", 0.6357, 0.319, 0.3868], ["O", "1a", 0.6763, 0.8393, 0.3955], ["O", "1a", 0.8362, 0.6753, 0.8947], ["O", "1a", 0.8369, 0.1594, 0.894], ["O", "1a", 0.9535, 0.4769, 0.1551]]}}, "values": {"formation_energy_eV_per_atom": -2.137, "energy_above_hull_meV_per_atom": 42, "band_gap_eV": 0.83, "gap_is_direct": true, "least_direct_gap_eV": 0.83, "density_g_per_cm3": 4.77, "volume_Å3_per_atom": 10.45, "magnetic_order": "antiferromagnetic", "kind_of_order_is_decided_in_this_method": false, "net_moment_μB_per_formula_unit": 0.0, "formation_energy_with_spin_orbit_eV_per_atom": -2.135, "band_gap_with_spin_orbit_eV": 0.83, "dimensions_of_bonding": 3, "is_polar": true, "nearest_neighbours_Å": {"Li–O": 1.81, "V–O": 1.85, "Fe–O": 2.0, "Sn–O": 2.03}, "neighbours": {"Li1 and Li2": "4 O at 1.81 to 1.97 Å [LiO₄, with angles of 93 to 123°]", "Li3 and Li4": "4 O at 1.94 to 2.05 Å [LiO₄ tetrahedron, angles 103 to 114°]", "Fe1, Fe2 and Fe3": "6 O at 2.00 to 2.08 Å [FeO₆ octahedron, angles 80 to 100°]", "Sn1 and Sn2": "6 O at 2.03 to 2.15 Å [SnO₆ octahedron, angles 75 to 97°]", "V1": "6 O at 1.97 to 2.07 Å [VO₆ octahedron, angles 79 to 100°]", "V2 and V3": "6 O at 1.85 to 2.10 Å [VO₆ octahedron, uneven bonds, angles 80 to 98°]", "O1": "1 Li at 1.81 Å, 2 V at 1.85 and 2.03 Å and 1 Fe at 2.00 Å", "O2": "1 Li at 1.81 Å, 1 V at 1.87 Å and 2 Fe at 2.00 Å", "O3 and O6": "2 V at 1.94 to 2.10 Å, 1 Li at 1.95 to 1.99 Å and 1 Sn at 2.06 to 2.15 Å", "O4, O5, O8, O9, O10, O11, O14 and O15": "1 Li at 1.92 to 1.98 Å, 1 Fe at 2.01 to 2.08 Å, 1 Sn at 2.03 to 2.14 Å and 1 V at 1.93 to 2.08 Å", "O7": "2 V at 1.85 and 2.07 Å, 1 Li at 2.03 Å and 1 Fe at 2.03 Å", "O12": "1 V at 1.85 Å, 2 Fe at 2.05 Å and 1 Li at 2.05 Å", "O13 and O16": "1 Li at 1.95 to 1.96 Å, 2 Fe at 2.00 to 2.02 Å and 1 Sn at 2.04 to 2.11 Å"}, "shortest_distances_of_other_pairs_Å": {"Li–V": 2.72, "Li–Fe": 2.75, "Fe–V": 2.88, "V–V": 2.88, "Fe–Fe": 2.92, "Sn–V": 3.11, "Fe–Sn": 3.17, "Li–Sn": 3.39, "Li–Li": 3.46}, "lowest_mixture_of_other_formulas": [{"formula": "Li3VO4", "space_group": "Pmn2_1", "share_of_atoms": 0.381, "formation_energy_eV_per_atom": -2.5, "structure_is_from": "the Materials Project"}, {"formula": "SnO2", "space_group": "P4_2/mnm", "share_of_atoms": 0.214, "formation_energy_eV_per_atom": -1.968, "structure_is_from": "the Materials Project"}, {"formula": "Fe2O3", "space_group": "R-3c", "share_of_atoms": 0.179, "formation_energy_eV_per_atom": -1.703, "structure_is_from": "the Materials Project"}, {"formula": "FeV2O4", "space_group": "Fddd", "share_of_atoms": 0.167, "formation_energy_eV_per_atom": -2.248}, {"formula": "FeVO3", "space_group": "R-3", "share_of_atoms": 0.059, "formation_energy_eV_per_atom": -2.118, "structure_is_by_analogy": true}], "energy_above_that_mixture_meV_per_atom": 42}, "notes_on_the_results": {"notes": ["Through its 4 O, each Li shares edges with 0 to 2 Fe and 0 to 2 V, and corners with 1 to 5 Fe, 3 Sn and 1 to 5 V. Through its 6 O, Fe1 shares edges with 1 Li, 1 Sn and 4 V, and corners with 4 Li and 2 Sn. Through their 6 O, Fe2 and Fe3 each share edges with 1 Li, 2 Fe, 1 Sn and 2 V, and corners with 4 Li and 2 Sn. Through its 6 O, Sn1 shares edges with 1 Fe and 2 V, and corners with 6 Li, 4 Fe and 2 V. Through its 6 O, Sn2 shares edges with 2 Fe and 1 V, and corners with 6 Li, 2 Fe and 4 V. Through their 6 O, V1 and V2 each share edges with 1 Li, 2 Fe, 1 Sn and 2 V, and corners with 4 Li and 2 Sn. Through its 6 O, V3 shares edges with 1 Li, 4 Fe and 1 Sn, and corners with 4 Li and 2 Sn.", "The formation energy is relative to bcc Li, Fe's fitted energy, grey Sn, V's fitted energy and O₂'s fitted energy.", "No other structure of this formula was found to lie lower.", "The magnetic order is undecided, since the lowest states are too close to rank with confidence.", "The gap depends on the order: in r²SCAN+U and on the same k-points, another state, with a net moment of 9.0 μB per formula unit, has a gap that is 0.12 eV narrower.", "Occupations of the d shells' natural orbitals, out of 1 for each spin, with U = 2.5 eV on Fe and 1 eV on V: Fe1, majority 1.00 × 3, 0.99 × 2 and minority 0.29, 0.25, 0.11, 0.09, 0.08; Fe2, majority 1.00 × 3, 0.99 × 2 and minority 0.27, 0.26, 0.09 × 2, 0.08; Fe3, majority 1.00 × 3, 0.99 × 2 and minority 0.28, 0.26, 0.09, 0.08, 0.07; V1, majority 0.96, 0.93, 0.29, 0.23, 0.15 and minority 0.24, 0.21, 0.11, 0.08, 0.07. Other sites are left out.", "The electrons with a U may settle in several states, and this is the lowest that a search found in this cell."]}, "run_times": {"relaxation_and_ground_state": ["The learned potential PET-OMat, first guess at the structure, which DFT may not use (28 atoms): 12 s on 4 vCPUs (AMD EPYC).", "r²SCAN+U single point, 92 runs: from 16 s (56 atoms, 8 k-points, spin-polarised, light settings) to 3.9 min (56 atoms, 84 k-points, spin-polarised) on 16 vCPUs, summing to 1.9 h.", "r²SCAN+U search for the lowest filling of the orbitals (28 atoms, 12 k-points, spin-polarised, light settings): 10 min on 4 vCPUs (Intel Xeon).", "r²SCAN+U search for the lowest filling of the orbitals (56 atoms, 4 k-points, spin-polarised, light settings): 28 s on 16 vCPUs (Intel Xeon).", "r²SCAN+U relaxation, 4 runs (spin-polarised): from 2.4 min (28 atoms, 75 k-points, 8 steps) to 8.4 min (56 atoms, 45 k-points, 9 steps) on 16 vCPUs (Intel Xeon), summing to 20 min.", "r²SCAN+U single point with band energies, 3 runs (56 atoms, spin-polarised): from 71 s (24 k-points, bands at 13 k-points) to 9.4 min (84 k-points, bands at 102 k-points) on 16 vCPUs (Intel Xeon), summing to 13 min.", "r²SCAN+U+SOC single point with band energies (56 atoms, 24 k-points, bands at 13 k-points): 3.9 min on 16 vCPUs (Intel Xeon).", "Together these used 41 vCPU-hours."]}}